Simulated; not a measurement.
{"formula": "Rb5As2I2", "space_group": "Cmce", "property": "magnetic ground state among collinear orders", "method": {"name": "r²SCAN+rVV10", "program": "dft", "known_error": "On metals with no moment on V to Ni or in an f shell in our tests, it told rightly whether a magnet has a net moment or is an antiferromagnet in 4 of 7, gave moments to 7 of 18 that have no magnetic order, and made weak magnets' moments several times too large. Its competing phases and elements may have used any of our builds. Put on one zero, their energies agreed within 0.13 meV per atom in nine of ten, but about one magnetic run in fifty ended in another state."}, "notes": ["The moments are spins alone, and a site's is that within a sphere whose radius is about 0.4 of its atom's shortest bond.", "A label such as Rb1 counts that element's sites, in the structure's order.", "The values with spin–orbit coupling rest on a further run, with no atom moved and the spins started along c. All the others leave it out.", "r²SCAN+rVV10 can give a metal moments that are too large, or that the real one lacks, and can choose the wrong order."], "caution": "Some of these results are doubtful; see the notes after them.", "structure": {"cell": {"a": 18.452, "b": 8.924, "c": 8.931}, "sites": [["Rb", "4a", 0, 0, 0], ["Rb", "16g", 0.131, 0.1776, 0.323], ["As", "8f", 0, 0.096, 0.596], ["I", "8d", 0.21, 0, 0]], "relaxed_in": "r²SCAN+rVV10", "starting_structure": "a calculated one from the Alexandria database"}, "values": {"magnetic_order": "ferromagnetic", "kind_of_order_is_decided_in_this_method": false, "net_moment_μB_per_formula_unit": 1.0, "magnetisation_T": 0.032, "site_moments_μB": {"Rb1": 0.03, "As": 0.16}, "spin_polarisation_at_fermi_level_percent": -100, "whole_band_gap_of_the_insulating_spin_eV": 1.69, "with_spin_orbit": {"sizes_of_spin_moments_μB": {"As": 0.16}, "net_spin_moment_μB_per_formula_unit": 0.99}, "without_it_on_the_same_k_points": {"sizes_of_spin_moments_μB": {"As": 0.16}, "net_spin_moment_μB_per_formula_unit": 1.0}, "list_of_orders": [{"order": "parallel spins", "energy_meV_per_magnetic_atom": 0}, {"order": "spins opposed in none of the As–As pairs at 5.24 Å and all at 9.63 Å", "energy_meV_per_magnetic_atom": 0.4}, {"order": "spins opposed in all of the As–As pairs at 5.24 Å and all at 9.63 Å", "energy_meV_per_magnetic_atom": 8.1}, {"order": "spins opposed in all of the As–As pairs at 5.24 Å and none at 9.63 Å", "energy_meV_per_magnetic_atom": 8.1}]}, "ground_state": {"method": "r²SCAN+rVV10", "program": "dft", "energy_above_hull_meV_per_atom": 14}, "notes_on_the_results": {"notes": ["By their coarse meshes of k-points, the list's energies can be several meV off.", "The polarisation is averaged over about 0.1 eV, and is negative since it favours the minority spin.", "The magnetic order is undecided, since the lowest states are too close to rank with confidence. One of them has opposed spins and no net moment, and the values are for another.", "No state is clearly lower than this one, of those found from 13 collinear starts. The list's distances and energies, per As, are from rougher runs with fewer k-points, on the structure relaxed from parallel spins. With the full k-points, and relaxed only where that promised a gain, the best other state lies 0.4 meV per As higher. The list leaves out further states, from +8.1 up. One rougher run, whose opposed spins are slight within the atomic spheres, ended 1.5 meV per As above parallel spins, and isn't counted among the other states.", "It is a half-metal, with its gap in the majority spin."]}}